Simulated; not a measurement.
{"formula": "Y5Mg4Ag", "space_group": "P4/mmm", "property": "magnetic ground state among collinear orders", "method": {"name": "r²SCAN", "program": "dft", "known_error": "On metals with no moment on V to Ni or in an f shell in our tests, it told rightly whether a magnet has a net moment or is an antiferromagnet in 4 of 7, gave moments to 7 of 18 that have no magnetic order, and made weak magnets' moments several times too large. Its competing phases and elements may have used one too. Put on one zero, their energies agreed within 0.13 meV per atom in nine of ten, but about one magnetic run in fifty ended in another state."}, "notes": ["The moments are spins alone, and a site's is that within a sphere whose radius is about 0.4 of its atom's shortest bond.", "A label such as Y1 counts that element's sites, in the structure's order."], "caution": "Some of these results are doubtful; see the notes after them.", "values": {"magnetic_order": "ferrimagnetic", "kind_of_order_is_decided_in_this_method": false, "net_moment_μB_per_formula_unit": 0.22, "magnetisation_T": 0.01, "site_moments_μB": {"Y1": -0.13, "Y2": 0.11}, "spin_polarisation_at_fermi_level_percent": -1, "list_of_orders": [{"order": "parallel spins", "energy_meV_per_magnetic_atom": 0}, {"order": "no moments", "energy_meV_per_magnetic_atom": 5.0}]}, "structure": {"cell": {"a": 3.751, "c": 19.082}, "sites": [["Y", "1a", 0, 0, 0], ["Y", "2g", 0, 0, 0.205], ["Y", "2g", 0, 0, 0.4089], ["Mg", "2h", 0.5, 0.5, 0.1025], ["Mg", "2h", 0.5, 0.5, 0.3048], ["Ag", "1d", 0.5, 0.5, 0.5]], "relaxed_in": "r²SCAN", "starting_structure": "a calculated one from the Alexandria database"}, "ground_state": {"method": "r²SCAN", "program": "dft", "energy_above_hull_meV_per_atom": 4}, "notes_on_the_results": {"notes": ["By their coarse meshes of k-points, the list's energies can be several meV off.", "The polarisation is averaged over about 0.1 eV, and is negative since it favours the minority spin.", "The magnetic order is undecided, since the lowest states are too close to rank with confidence. One of them has a net moment of 0.8 μB per formula unit, and the values are for another. Spins are parallel out to 3.75 Å, and opposed in all of the Y1–Y2 pairs at 3.91 Å and in none of the Y1–Y1 pairs at 5.30 Å. DFT often gives a metal weak moments that the real one lacks, so this one's may not be real.", "No state is clearly lower than this one, of those found from seven collinear starts. The list's distances and energies, per magnetic atom, are from rougher runs with fewer k-points, on the structure relaxed from parallel spins. With the full k-points, and relaxed only where that promised a gain, the best other state whose large spins aren't parallel lies 5.8 meV per magnetic atom higher. One rougher run, whose opposed spins are slight within the atomic spheres, ended 0.2 meV per magnetic atom above parallel spins, and isn't counted among the other states. So parallel spins may lead by less or not at all. The atoms that count as magnetic here are 3/5 of the Y."]}}